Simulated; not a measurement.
{"formula": "MgHgS2", "space_group": "P3m1", "property": "point defect", "of": {"defect": "La on Hg's site"}, "method": {"name": "HSE06 supercell at one k-point, with the atoms held where r²SCAN left them after a search in PBEsol, and corrected for its size", "program": "VASP 6.6.1, with our DFT code for the band gap and the permittivities, and pydefect 0.10.1 for the correction"}, "notes": ["Charges from +1 to −1 were calculated, in a supercell of 48 atoms whose images lie 10.6 Å apart. There, at one mean-value k-point, away from Γ, VASP relaxed eleven defect structures with PBEsol, and then, with r²SCAN, the best at each charge that the defect held. A relaxation stops, often at its first step in the second functional, once it is predicted to gain under 4 meV more in the first or 8 meV in the second, and that gain is counted. One that runs out of steps may have up to 50 meV left. The size correction (after Kumagai and Oba) uses a static permittivity of 10.0 to 12.1 by axis.", "Only the nearest neighbours are listed, so longer bonds may be left out.", "A shallow level's depth isn't the hybrid's own, since the model takes its mass and permittivity from the study in r²SCAN."], "caution": "Some of these results are doubtful; see the notes after them.", "structure": {"cell": {"a": 4.108, "c": 6.66}, "sites": [["Mg", "1a", 0, 0, 0], ["Hg", "1b", "1/3", "2/3", 0.4892], ["S", "1a", 0, 0, 0.6309], ["S", "1b", "1/3", "2/3", 0.105]], "relaxed_in": "r²SCAN", "starting_structure": "a calculated one from the Open Quantum Materials Database"}, "values": {"host_band_gap_eV": 1.73, "stable_charges": [1, 0], "transition_levels": [{"charges": "+1/0", "above_valence_band_eV": 1.71, "below_conduction_band_eV": 0.02, "kind": "shallow donor"}]}, "ground_state": {"method": "r²SCAN", "program": "our DFT code", "energy_above_hull_meV_per_atom": 40, "magnetic_order": "none"}, "notes_on_the_results": {"notes": ["VASP then ran HSE06 on two of the defect's structures and on the perfect cell, with the atoms held. Those are the states that were stable in r²SCAN or might become so, with any other spin that lay lowest in PBEsol but that neither of the two could hold, and the hybrid hasn't tested any other charge. The valence-band top is the perfect cell's highest level, moved by r²SCAN's step from its k-point to the true top, and the gap of 1.7 eV is HSE06's by our DFT code. These values leave out spin–orbit coupling, which narrows the ground state's gap by 0.03 eV.", "As the Fermi level rises through the gap, the defect's charge goes from +1 to 0. (+1/0) is shallow: no deeper state of its electron was found, and a hydrogen-like model with a calculated band mass of 0.16 free-electron masses binds it by roughly 0.017 eV. No negative state was found to be stable in the gap.", "Counting from the valence-band top, the study from r²SCAN's energies, in the same gap, has (+1/0) shallow, about 0.017 eV from the conduction-band bottom by a hydrogen-like model.", "At a charge of +1, it has 4 S at 2.72 to 2.80 Å, where Hg had 4 S at 2.55 Å, and lies 0.3 Å off the site.", "In HSE06 some of the charge is in a band at a charge of 0, so that state is left out.", "Where La has a partly filled d or f shell, its levels are less sure, since its structures and spins come from semilocal functionals, and a hybrid too can misplace such a shell. At a charge of −1 the extra electrons spread widely from each of the search's usual starting structures that settled in PBEsol, whose conduction band lies too low. So four distorted starting structures were relaxed again at a k-point where that band lies 0.64 eV higher. The lowest structure that kept those electrons localised was relaxed in r²SCAN at the usual k-point, and kept them there too.", "These further numbers aren't settled. A state at a charge of 0 isn't counted, since some of the charge is in a band. If it is counted, then by HSE06's own states, at +1 and 0, (+1/0) lies 0.75 eV inside the conduction band. The energy of so spread an electron depends on the cell. At its one k-point, the perfect crystal's lowest empty level lies 0.99 eV above the conduction-band bottom, and the electron gains up to 0.11 eV by exchange with itself.", "The remaining notes are on the crystal's structure and ground state.", "Another structure of this formula, one from Alexandria in space group Pna2_1, lies 5 meV per atom below the crystal.", "Without spin–orbit coupling, a narrow gap in r²SCAN of a compound of Sb, Te, Hg or Tl can be too wide as well as too narrow."], "on_the_method": {"known_error": "Twenty donors' levels were 0.13 eV from measured ones on average, but the eight deeper than 0.1 eV were 0.3 off and the worst 1.2."}}, "run_times": {"this_property": ["Our DFT code, r²SCAN single point (4 atoms, 144 k-points): 5 s on 4 vCPUs (Intel Xeon).", "Our DFT code, HSE06 single point (4 atoms, 196 k-points): 22 s on 16 vCPUs (Intel Xeon).", "Our DFT code, r²SCAN single point with band energies (4 atoms, 240 k-points, bands at 4 k-points): 5 s on 4 vCPUs (Intel Xeon).", "Our DFT code, r²SCAN DFPT Γ-point phonons, permittivity and Born charges with their ground state (4 atoms, 288 k-points, 1,125-point k-mesh for the density and further k-points of its own for the field's response): 25 s on 16 vCPUs (AMD EPYC).", "pydefect, finite-size charge corrections, 12 runs: 2 s each on 4 vCPUs, summing to 24 s.", "Its runs, timed or not, include those on the perfect crystal, and the semilocal search for the defect's structures."]}}